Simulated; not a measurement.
{"formula": "SnCl2·2H2O", "space_group": "P2_1/c", "property": "relaxed structure and formation energy", "method": {"name": "r²SCAN+rVV10", "program": "dft", "known_error": "On molecular and organic crystals with hydrogen in our tests, none with a Hubbard U, it put 14 formation energies 0.1 eV per atom below their measured enthalpies, and made volumes 5% too small, on average. Its competing phases and elements may have used any of our builds. Put on one zero, their energies agreed within 0.13 meV per atom in nine of ten, but about one magnetic run in fifty ended in another state."}, "notes": ["A learned potential took the relaxation's first steps, and DFT finished it. No distortion of lower symmetry was looked for, except any that an order of spins or orbitals brings, so the crystal may be unstable against one.", "The values with spin–orbit coupling rest on a further run, with no atom moved. All the others leave it out.", "The hull is built from a list of measured and predicted phases of these elements, in the same method. Most of those were relaxed by a learned potential and then loosely by DFT, which in a few left the potential's cell as it was.", "The formation energy leaves out zero-point energy, which matters with so much hydrogen.", "The cohesive energy is relative to free atoms, and not to free molecules.", "A label such as O1 counts that element's sites, in the structure's order.", "Our list of phases has no other structure of this formula, so none was compared.", "In a crystal of molecules, the gap in r²SCAN+rVV10 was typically 35 to 45% narrower than by G₀W₀ in our tests."], "structure": {"cell": {"a": 8.937, "b": 7.109, "c": 8.811, "beta": 113.43}, "sites": [["Sn", "4e", 0.1231, 0.2481, 0.473], ["O", "4e", 0.395, 0.1678, 0.0891], ["O", "4e", 0.4326, 0.7025, 0.5944], ["H", "4e", 0.3432, 0.7111, 0.038], ["H", "4e", 0.4013, 0.0279, 0.0983], ["H", "4e", 0.4528, 0.1984, 0.0157], ["H", "4e", 0.4905, 0.7476, 0.2067], ["Cl", "4e", 0.1962, 0.5007, 0.2061], ["Cl", "4e", 0.2244, 0.008, 0.324]], "relaxed_in": "r²SCAN+rVV10", "before_relaxation": {"source": "a calculated one from the Materials Project", "space_group": "P2_1/c", "cell": {"a": 9.249, "b": 7.223, "c": 8.998, "beta": 114.21}, "sites": [["Sn", "4e", 0.1201, 0.2448, 0.4654], ["O", "4e", 0.3935, 0.1692, 0.0862], ["O", "4e", 0.4323, 0.7043, 0.5923], ["H", "4e", 0.3436, 0.7087, 0.038], ["H", "4e", 0.3984, 0.0302, 0.0944], ["H", "4e", 0.4503, 0.2007, 0.0148], ["H", "4e", 0.4905, 0.7487, 0.2052], ["Cl", "4e", 0.1924, 0.502, 0.1963], ["Cl", "4e", 0.2172, 0.0084, 0.3156]]}}, "values": {"formation_energy_eV_per_atom": -1.137, "energy_above_hull_meV_per_atom": 0, "cohesive_energy_eV_per_atom": 3.48, "band_gap_eV": 4.16, "gap_is_direct": false, "least_direct_gap_eV": 4.27, "density_g_per_cm3": 2.92, "volume_Å3_per_atom": 14.27, "magnetic_order": "none", "formation_energy_with_spin_orbit_eV_per_atom": -1.133, "band_gap_with_spin_orbit_eV": 4.13, "least_direct_gap_with_spin_orbit_eV": 4.23, "dimensions_of_bonding": 0, "is_polar": false, "nearest_neighbours_Å": {"O–H": 0.97, "Sn–O": 2.31, "H–Cl": 2.35, "Sn–Cl": 2.53}, "neighbours": {"Sn": "1 O at 2.31 Å and 4 Cl (2 at 2.53 to 2.59 and 2 at 3.18 to 3.23 Å) [1 more Cl at 3.34 Å]", "O1": "2 H at 1.00 Å (104° apart) and 1 Sn at 2.31 Å", "O2": "2 H at 0.97 and 0.98 Å (106° apart)", "H1": "1 O at 0.97 Å, facing 1 Cl at 2.35 Å (O–H···Cl 148°)", "H2 and H3": "1 O at 1.00 Å, facing 1 O at 1.66 to 1.67 Å (O–H···O 167 to 170°)", "H4": "1 O at 0.98 Å, facing 1 O at 1.77 Å (O–H···O 176°)", "Cl1": "3 Sn (1 at 2.59, 1 at 3.18 and 1 at 3.23 Å)", "Cl2": "1 H at 2.35 Å (bonded to another atom) and 1 Sn at 2.53 Å"}, "lowest_mixture_of_other_formulas": [{"formula": "H2O", "space_group": "R-3", "share_of_atoms": 0.667, "formation_energy_eV_per_atom": -1.067, "structure_is_from": "the Materials Project"}, {"formula": "SnCl2", "space_group": "Pnma", "share_of_atoms": 0.333, "formation_energy_eV_per_atom": -1.218, "structure_is_from": "the Materials Project"}], "energy_above_that_mixture_meV_per_atom": -19}, "measured": ["Measured: density 2.71 g/cm³ (monoclinic, 298 K).", "Measured: density 2.71 g/cm³ (monoclinic, specific gravity).", "Measured: formation enthalpy -945 kJ/mol for SnCl2(H2O)2 (298 K).", "Measured: formation enthalpy -921.3 kJ/mol for SnCl2(H2O)2 (298 K).", "Measured: formation enthalpy -945 kJ/mol for SnCl2(H2O)2, or -1.09 eV/atom (298 K)."], "notes_on_the_results": {"notes": ["Through its 1 O and 4 Cl, Sn shares an edge with 1 Sn, and corners with 4 Sn (Sn–Cl–Sn 98 to 106°).", "The strongest bonds, judged by their lengths, form separate SnOH₂Cl₂ and H₂O groups, and the shortest contact between those is O–H at 1.66 Å. Between atoms other than H it is O–O at 2.65 Å.", "The formation energy is relative to grey Sn, O₂ molecules, H₂ molecules and Cl₂ molecules.", "The relaxed crystal is itself among the listed phases, one from the Materials Project, and the Materials Project or the COD lists a sample in its space group.", "No moments survive from a start with parallel spins.", "The band gap is indirect, from a point near k = (0.08, 0.3, −0.19) to a point near k = (0.5, 0.17, 0). The least direct gap lies at a point near k = (0.33, 0.25, 0). Here k is in the reciprocal axes of the conventional cell."]}, "run_times": {"relaxation_and_ground_state": ["The learned potential PET-MAD, first guess at the structure, which DFT may not use (36 atoms): 15 s on 4 vCPUs (AMD EPYC).", "r²SCAN+rVV10 single point, 2 runs (36 atoms): 7 s (18 k-points) and 12 s (24 k-points, spin-polarised) on 16 vCPUs (AMD EPYC).", "r²SCAN+rVV10 relaxation, 2 runs (36 atoms): 13 s (72 k-points, 2 steps) and 22 s (24 k-points, 11 steps) on 16 vCPUs (AMD EPYC).", "r²SCAN+rVV10 single point with band energies, 4 runs (36 atoms, 24 k-points): from 7 s (bands at 15 k-points) to 15 s (bands at 55 k-points) on 16 vCPUs (AMD EPYC), summing to 45 s.", "r²SCAN+rVV10+SOC single point with band energies (36 atoms, 18 k-points, bands at 16 k-points): 20 s on 16 vCPUs (AMD EPYC).", "Together these used 33 vCPU-minutes."]}}